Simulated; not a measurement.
{"formula": "Bi2(SeO3)3", "space_group": "P2_1/c", "property": "point defect", "of": {"defect": "Sn on Bi's site", "site": ["Bi", "4e", 0.3313, 0.1332, 0.6887]}, "method": {"name": "r²SCAN supercell at one k-point, searched from several starting structures in PBEsol, relaxed in VASP, given its energies by single points in our DFT code, corrected for its size, and set against HSE06's band edges", "program": "VASP 6.6.1 for the supercells' structures, with our DFT code for their energies, our DFT code for the band edges and the permittivity, and pydefect 0.10.1 for the correction", "known_error": "Twenty donors' levels were 0.15 eV from measured ones on average, but the seven deeper than 0.1 eV were 0.4 off and the worst 1.4; formation energies were 0.5 eV off for Schottky and Frenkel pairs, nearly all in halides, and a like calculation of neutral oxygen vacancies was 0.8 eV off. All those tests but the oxygen vacancies' had VASP's energies for the supercells, and not our DFT code's. The cells weren't relaxed again in our DFT code, which would usually change the energies only slightly. A capture's relaxation and emission peak are more sensitive to that."}, "notes": ["Only the nearest neighbours are listed, so longer bonds may be left out. In such a compound of Bi, HSE06's gap may be too wide as well as too narrow, and the levels' depths err with it. The edges' error also passes into the formation energies of charged states, and of those with a shallow or localised carrier.", "The remaining notes are on the crystal's structure and ground state.", "With spin–orbit coupling a gap in r²SCAN is usually too narrow, so it needn't be nearer the real one than the gap without."], "caution": "The crystal's structure or ground state is in some doubt; see the notes after the results.", "structure": {"cell": {"a": 13.543, "b": 4.735, "c": 15.402, "beta": 117.67}, "sites": [["Bi", "4e", 0.1534, 0.1377, 0.3439], ["Bi", "4e", 0.3313, 0.1332, 0.6887], ["Se", "4e", 0.0682, 0.7165, 0.1234], ["Se", "4e", 0.3293, 0.6224, 0.5185], ["Se", "4e", 0.4286, 0.5934, 0.8673], ["O", "4e", 0.0452, 0.6505, 0.7181], ["O", "4e", 0.057, 0.0506, 0.4326], ["O", "4e", 0.1567, 0.0551, 0.6827], ["O", "4e", 0.2131, 0.7039, 0.4109], ["O", "4e", 0.288, 0.6789, 0.6061], ["O", "4e", 0.2976, 0.0359, 0.293], ["O", "4e", 0.3179, 0.2377, 0.0102], ["O", "4e", 0.4127, 0.5573, 0.3395], ["O", "4e", 0.4892, 0.0337, 0.3003]], "relaxed_in": "r²SCAN", "starting_structure": "a measured one from the Crystallography Open Database"}, "values": {"host_band_gap_eV": 4.78, "stable_charges": [1, -1], "transition_levels": [{"charges": "+1/-1", "above_valence_band_eV": 2.48, "below_conduction_band_eV": 2.3}], "formation_energy_with_fermi_level_at_valence_band_top_eV": {"+1": -0.84, "0": 2.04, "-1": 4.12}, "formation_energy_with_fermi_level_in_mid_gap_eV": 1.55, "growth_for_these_energies": {"favours_the_defect": "most", "chemical_potentials_from_elements_at_0_K_eV": {"Sn": -3.29, "Bi": -2.15}, "in_equilibrium_with": ["elemental Se", "solid SnO₂ from the Materials Project", "solid Sn(SeO₃)₂ from the Materials Project"]}, "capture_of_a_carrier": {"charge_before": 0, "captures": "electron", "zero_phonon_line_eV": 2.7, "relaxation_energy_eV": 1.39, "mean_phonon_energy_meV": 49, "huang_rhys_factor": 28.0, "classical_barrier_to_nonradiative_capture_eV": 0.31, "emission_peak_if_radiative_eV": 1.31, "emission_width_at_300_K_eV": 0.72}}, "ground_state": {"method": "r²SCAN", "program": "our DFT code", "energy_above_hull_meV_per_atom": 0, "magnetic_order": "none"}, "notes_on_the_results": {"notes": ["Charges from +1 to −1 were calculated, in a supercell of 112 atoms whose images lie 9.5 Å apart. There, at one mean-value k-point, away from Γ, VASP relaxed eight defect structures with PBEsol, and then, with r²SCAN, the best at each charge that the defect held. A relaxation stops, often at its first step in the second functional, once it is predicted to gain under 4 meV more in the first or 8 meV in the second, and that gain is counted. One that runs out of steps may have up to 50 meV left. The size correction (after Kumagai and Oba) uses a static permittivity of 15 to 26 by axis. Of two sites it is on the one that is lowest at a charge of −1, by 0.11 eV in PBEsol. Its other charges were started only there, and on another site its levels may differ.", "Aligned by the mean electrostatic potential, HSE06's valence-band top lies 0.52 eV below r²SCAN's, and its conduction-band bottom 0.30 eV above r²SCAN's, whose gap is 3.96 eV with the supercell's settings. These values leave out spin–orbit coupling, which narrows the ground state's gap by 0.72 eV. Unless it is said below, a deep level stays put while those edges move, so its depth changes by that edge's shift.", "The formation energies and levels are from single points in our DFT code with r²SCAN, at the same k-point, on the structures that VASP relaxed: the perfect cell's and the defect's at charges of +1, 0 and −1. The elements' energies are our DFT code's too, as the chemical potentials are. The structures, the spins, the orbitals that decide which states count and the relaxation that follows a capture are VASP's. So are r²SCAN's own gap and band edges above, and the energy by which the perfect crystal traps a carrier, which therefore compares only roughly with the energies here.", "The level (+1/−1) takes more than one electron at once (negative U), and there the charge 0 lies 0.40 eV higher.", "At a charge of −1, it has 6 O at 2.26 to 2.75 Å, where Bi had 7 O at 2.25 to 2.74 Å (of which 1 O is now 3.02 Å away). At a charge of +1, it has 7 O at 2.06 to 2.31 Å, where Bi had 7 O at 2.25 to 2.74 Å, and one O atom has moved 0.7 Å towards the defect's site.", "At a charge of 0 the defect can capture an electron from the conduction-band bottom, which frees 2.70 eV. The atoms then move, by 5.5 amu^½ Å in mass-weighted distance, and give 1.39 eV to phonons, so the emission peaks at 1.31 eV. Of that relaxation, 0.30 eV is the correction for the cell's size, mostly for the ions' polarisation beyond it. The motion and its forces are only those within the cell. By the forces that set off that motion, the phonons' mean energy is 49 meV, and so the Huang–Rhys factor is 28. That makes the band 0.62 eV wide at half its height in the cold, and 0.72 eV at 300 K. The two states' parabolas cross 0.31 eV up, which is the classical barrier to capture without light. Any error in HSE06's gap passes into these energies. This capture is at the level (0/−1), 2.08 eV above the valence-band top and 2.70 eV below the conduction-band bottom. That isn't among the levels above, since the state at a charge of 0 misses being stable by 0.40 eV where it comes nearest. In that state, with one unpaired electron and 46% of the atoms' spin on one Sn, it has 7 O at 2.14 to 2.61 Å, where Bi had 7 O at 2.25 to 2.74 Å. Stiff modes rule the phonons' mean energy, so the Huang–Rhys factor is a lower bound. The electron is taken from its band's edge, though by this method it first traps itself in this crystal, by 1.30 eV, which would lower the zero-phonon line by as much. In our tests in GaN, this method's emission peaks were 0.15 to 0.9 eV too low.", "O₂ is taken as no richer than at 1000 K and 1 bar, and all else is at 0 K. With the Fermi level less than 0.84 eV above the valence-band top, or less than 0.66 eV below the conduction-band bottom, its energy is below zero, so it would form until it had pushed the Fermi level back.", "The remaining notes are on the crystal's structure and ground state.", "The ground state's band edges weren't searched for again with spin–orbit coupling, so its gap with that may be too wide.", "Without spin–orbit coupling, a wide gap in r²SCAN of an oxide of Bi is typically within about 10% of the measured edge of absorption."]}, "run_times": {"this_property": ["Our DFT code, HSE06 single point with band energies (56 atoms, 8 k-points, bands at 5 k-points): 7.0 min on 32 vCPUs (AMD EPYC).", "Our DFT code, r²SCAN single point with band energies (56 atoms, 30 k-points, bands at 4 k-points): 17 s on 16 vCPUs (AMD EPYC).", "Our DFT code, r²SCAN DFPT Γ-point phonons, permittivity and Born charges with their ground state (56 atoms, 15 k-points, further k-points of its own for the field's response): 7.0 min on 16 vCPUs (AMD EPYC).", "pydefect, finite-size charge corrections, 9 runs: 2 to 3 s each on 4 vCPUs (AMD EPYC), summing to 22 s.", "Our DFT code, r²SCAN single point, 4 runs (112 atoms, 1 k-point): from 46 s to 2.0 min (spin-polarised) on 4 vCPUs (Intel Xeon), summing to 5.3 min.", "Its runs, timed or not, include those on the perfect crystal, and any on an element, but not those behind its hull of competing phases."]}}